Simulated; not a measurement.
{"formula": "Ti8MnCu3", "space_group": "P4/mmm", "property": "relaxed structure and formation energy", "method": {"name": "r²SCAN", "program": "dft", "known_error": "On magnetic metals in our tests, it missed measured formation enthalpies by 0.08 eV per atom and volumes by 2% on average. Its competing phases and elements may have used any of our builds. Put on one zero, their energies agreed within 0.13 meV per atom in nine of ten, but about one magnetic run in fifty ended in another state."}, "notes": ["A learned potential took the relaxation's first steps, and DFT finished it. No distortion of lower symmetry was looked for, except any that an order of spins or orbitals brings, so the crystal may be unstable against one.", "The hull is built from a list of measured and predicted phases of these elements, in the same method. Most of those were relaxed by a learned potential and then loosely by DFT, which in a few left the potential's cell as it was.", "In our tests the cohesive energies of 22 transition metals missed by 0.4 eV per atom on average, and a compound carries its elements' errors in proportion.", "The states at the Fermi level are averaged over about 0.1 eV.", "A label such as Ti1 counts that element's sites, in the structure's order.", "The formation energy is relative to ω-Ti (lower in r²SCAN than its usual form), antiferromagnetic δ-Mn (lower in r²SCAN than its usual form) and fcc Cu.", "Our list of phases has no other structure of this formula, so none was compared.", "r²SCAN can give a metal moments that are too large, or that the real one lacks, and can choose the wrong order."], "caution": "Some of these results are doubtful; see the notes after them.", "values": {"formation_energy_eV_per_atom": -0.088, "energy_above_hull_meV_per_atom": 20, "cohesive_energy_eV_per_atom": 4.45, "band_gap_eV": 0.0, "states_at_fermi_level_per_eV_per_atom": 0.61, "unenhanced_sommerfeld_coefficient_mJ_per_K2_per_mol_of_atoms": 1.44, "density_g_per_cm3": 5.62, "volume_Å3_per_atom": 15.47, "magnetic_order": "ferrimagnetic", "kind_of_order_is_decided_in_this_method": false, "net_moment_μB_per_formula_unit": 3.03, "dimensions_of_bonding": 3, "is_polar": false, "nearest_neighbours_Å": {"Ti–Cu": 2.69, "Ti–Mn": 2.79}, "neighbours": {"Ti1, Ti2 and Ti4": "4 Cu at 2.69 Å and 8 Ti at 2.80 to 2.91 Å [cuboctahedron]", "Ti3": "4 Mn at 2.79 Å and 8 Ti (4 at 2.86 and 4 at 2.91 Å) [cuboctahedron]", "Mn": "8 Ti at 2.79 Å and 4 Mn at 2.91 Å [cuboctahedron]", "Cu1 and Cu2": "8 Ti at 2.69 Å and 4 Cu at 2.91 Å [cuboctahedron]"}, "lowest_mixture_of_other_formulas": [{"formula": "Ti2Cu", "space_group": "I4/mmm", "share_of_atoms": 0.75, "formation_energy_eV_per_atom": -0.117, "structure_is_from": "the Materials Project"}, {"formula": "TiMn", "space_group": "Pm-3m", "share_of_atoms": 0.167, "formation_energy_eV_per_atom": -0.124, "structure_is_by_analogy": true}, {"formula": "Ti", "share_of_atoms": 0.083}], "energy_above_that_mixture_meV_per_atom": 20}, "structure": {"cell": {"a": 2.909, "c": 21.93}, "sites": [["Ti", "2g", 0, 0, 0.1761], ["Ti", "2g", 0, 0, 0.3341], ["Ti", "2h", 0.5, 0.5, 0.0858], ["Ti", "2h", 0.5, 0.5, 0.4209], ["Mn", "1a", 0, 0, 0], ["Cu", "1b", 0, 0, 0.5], ["Cu", "2h", 0.5, 0.5, 0.2552]], "relaxed_in": "r²SCAN", "before_relaxation": {"source": "a calculated one, made by putting other elements into a structure from the Materials Project or the Crystallography Open Database and relaxing it with the learned potential PET-OMat", "space_group": "P4/mmm", "cell": {"a": 2.954, "c": 20.894}, "sites": [["Ti", "2g", 0, 0, 0.1618], ["Ti", "2g", 0, 0, 0.3272], ["Ti", "2h", 0.5, 0.5, 0.0697], ["Ti", "2h", 0.5, 0.5, 0.4171], ["Mn", "1a", 0, 0, 0], ["Cu", "1b", 0, 0, 0.5], ["Cu", "2h", 0.5, 0.5, 0.2447]]}}, "notes_on_the_results": {"notes": ["The magnetic order is undecided, since the lowest states are too close to rank with confidence."]}, "run_times": {"relaxation_and_ground_state": ["The learned potential PET-OMat, first guess at the structure, which DFT may not use (12 atoms): 16 s on 4 vCPUs (AMD EPYC).", "r²SCAN single point, 7 runs (12 atoms): from 14 s (242 k-points, light settings) to 38 s (338 k-points, spin-polarised, light settings) on 4 vCPUs (AMD EPYC), summing to 3.1 min.", "r²SCAN single point, 11 runs (spin-polarised): from 14 s (12 atoms, 400 k-points, light settings) to 45 s (24 atoms, 288 k-points) on 16 vCPUs (AMD EPYC), summing to 5.0 min.", "r²SCAN relaxation, 5 runs: from 14 s (12 atoms, 200 k-points, 6 steps) to 64 s (24 atoms, 144 k-points, spin-polarised, 8 steps) on 16 vCPUs (AMD EPYC), summing to 3.3 min.", "r²SCAN single point, 9 runs (spin-polarised, light settings): from 30 s (12 atoms, 392 k-points) to 9.4 min (48 atoms, 98 k-points) on 16 vCPUs (AMD EPYC), summing to 31 min.", "r²SCAN single point, 7 runs (12 atoms, spin-polarised, light settings): from 68 s (256 k-points) to 2.1 min (324 k-points) on 4 vCPUs (AMD EPYC), summing to 10 min.", "r²SCAN single point with band energies (12 atoms, 576 k-points, bands at 147 k-points, spin-polarised): 34 s on 16 vCPUs (AMD EPYC).", "Together these used 11 vCPU-hours."]}}